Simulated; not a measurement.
{"series": "On LaF₃(0001), a reagent hands one Br to one La atom, and leaves with one of the surface's halogen atoms", "what_changes": "the reagent", "about": "These values are gathered from the members' own records, and the series may have further members that aren't given here. A pair of members is compared in the methods that have both. The methods disagree on it if two put it in opposite orders, each by more than any stated margin, and it's otherwise too close to tell if one is within that margin. Signs are counted likewise. A percentage is null where the mean size is within the margin. Agreement between methods doesn't show that they're right.", "quantities": [{"quantity": "the barrier from the lowest earlier minimum on the surface to the saddle, in eV", "methods_and_checks": ["A model of a step in thermal atomic layer etching. Materials and reagents are varied systematically, so this pair needn't be a known or workable etch. A star marks what is bound to the surface. Each gas is the one written molecule, though some would condense or form dimers, as those of Al and Ga do strongly. Plane-wave PAW DFT on slabs in the DFT code, with no zero-point terms. A learned potential proposed the structures, r²SCAN+rVV10 converged them, and any other method is a single point on those. This sort missed our check against the temperatures at which chlorosilanes begin to exchange Cl for F on fluoride powders, which tests only an order. Over 14 cases, the path's highest point over the free reagent in r²SCAN+rVV10 put 16 of 22 like pairs (73%) in the measured order, where the mark was 75% and chance gives 50%. No other reagent or sort of surface was tested. Si(CH₃)₄, which doesn't react, lay above SiCl₄ on 5 of the 5 fluorides that have both values, where the mark was 5 of 6. No single step's measured barrier was found. RPBE has no dispersion term, so can put a state that dispersion binds, as it does a large adsorbed molecule, far too high. The methods' agreement is therefore also counted without it. A search with twice the effort and another seed led DFT to a highest saddle or a product over 0.1 eV lower in 8 of 28 repeated cases (by up to 1.19 eV), and to another sort of outcome in 3. On bare oxides alone, it found a lower one in 4 of 7. "], "members": [{"member": "BBr₃", "note": "F* + BBr₃ → Br* + BFBr₂. B goes to a bridging F that isn't bonded to that La atom. The B–F bond forms before the path's start. A rough scan in DFT found no higher saddle on the way into that adduct. In r²SCAN+rVV10 another proposed path, which wasn't followed, has a saddle 0.2 eV lower. Its own record lists a doubt.", "r²SCAN+rVV10": 0.66, "HSE06-D3(BJ)": 0.63, "rev-vdW-DF2": 0.6, "RPBE": 0.32, "ωB97M-V": 0.71}, {"member": "HBr", "note": "F* + HBr → Br* + HF. H goes to a bridging F of the same La atom. In r²SCAN+rVV10 this path's own products lie 0.2 eV above the saddle.", "r²SCAN+rVV10": 0.06, "HSE06-D3(BJ)": 0.05, "rev-vdW-DF2": 0.13, "RPBE": 0.18, "ωB97M-V": 0.06}, {"member": "SiBr(CH₃)₃", "note": "F* + SiBr(CH₃)₃ → Br* + SiF(CH₃)₃. Si goes to a bridging F of the same La atom. Its own record lists a doubt.", "r²SCAN+rVV10": 0.7, "HSE06-D3(BJ)": 0.74, "rev-vdW-DF2": 0.77, "RPBE": 1.18, "ωB97M-V": 0.7}, {"member": "SiBr₄", "note": "F* + SiBr₄ → Br* + SiFBr₃. Si goes to a bridging F of the same La atom.", "r²SCAN+rVV10": 0.31, "HSE06-D3(BJ)": 0.26, "rev-vdW-DF2": 0.4, "RPBE": 0.65, "ωB97M-V": 0.27}, {"member": "TiBr₄", "note": "No reliable value was found."}], "agreement": {"margin": 0.03, "all methods but RPBE": {"on_each_member's_sign": {"agree": 4, "disagree": 0}, "on_each_pair's_order": {"agree": 5, "disagree": 0, "too_close_to_tell": 1}}, "all methods": {"on_each_member's_sign": {"agree": 4, "disagree": 0}, "on_each_pair's_order": {"agree": 4, "disagree": 1, "too_close_to_tell": 1}}, "HSE06-D3(BJ) against r²SCAN+rVV10": {"on_each_member's_sign": {"agree": 4, "disagree": 0}, "on_each_pair's_order": {"agree": 6, "disagree": 0}, "mean_difference": -0.0125, "mean_absolute_difference_as_percent_of_the_mean_size": 7.5, "mean_absolute_difference_in_changes_between_members_as_percent_of_their_mean_size": 12.8}, "rev-vdW-DF2 against r²SCAN+rVV10": {"on_each_member's_sign": {"agree": 4, "disagree": 0}, "on_each_pair's_order": {"agree": 6, "disagree": 0}, "mean_difference": 0.0425, "mean_absolute_difference_as_percent_of_the_mean_size": 16.8, "mean_absolute_difference_in_changes_between_members_as_percent_of_their_mean_size": 19.8}, "ωB97M-V against r²SCAN+rVV10": {"on_each_member's_sign": {"agree": 4, "disagree": 0}, "on_each_pair's_order": {"agree": 5, "disagree": 0, "too_close_to_tell": 1}, "mean_difference": 0.0025, "mean_absolute_difference_as_percent_of_the_mean_size": 5.2, "mean_absolute_difference_in_changes_between_members_as_percent_of_their_mean_size": 11.9}, "RPBE against r²SCAN+rVV10": {"on_each_member's_sign": {"agree": 4, "disagree": 0}, "on_each_pair's_order": {"agree": 5, "disagree": 1}, "mean_difference": 0.15, "mean_absolute_difference_as_percent_of_the_mean_size": 74.0, "mean_absolute_difference_in_changes_between_members_as_percent_of_their_mean_size": 118.1}}}, {"quantity": "the largest rise on the whole way from the reactants to the products, any desorption included, in eV", "methods_and_checks": ["A model of a step in thermal atomic layer etching. Materials and reagents are varied systematically, so this pair needn't be a known or workable etch. A star marks what is bound to the surface. Each gas is the one written molecule, though some would condense or form dimers, as those of Al and Ga do strongly. Plane-wave PAW DFT on slabs in the DFT code, with no zero-point terms. A learned potential proposed the structures, r²SCAN+rVV10 converged them, and any other method is a single point on those. This sort missed our check against the temperatures at which chlorosilanes begin to exchange Cl for F on fluoride powders, which tests only an order. Over 14 cases, the path's highest point over the free reagent in r²SCAN+rVV10 put 16 of 22 like pairs (73%) in the measured order, where the mark was 75% and chance gives 50%. No other reagent or sort of surface was tested. Si(CH₃)₄, which doesn't react, lay above SiCl₄ on 5 of the 5 fluorides that have both values, where the mark was 5 of 6. No single step's measured barrier was found. RPBE has no dispersion term, so can put a state that dispersion binds, as it does a large adsorbed molecule, far too high. The methods' agreement is therefore also counted without it. A search with twice the effort and another seed led DFT to a highest saddle or a product over 0.1 eV lower in 8 of 28 repeated cases (by up to 1.19 eV), and to another sort of outcome in 3. On bare oxides alone, it found a lower one in 4 of 7. "], "members": [{"member": "BBr₃", "note": "F* + BBr₃ → Br* + BFBr₂. B goes to a bridging F that isn't bonded to that La atom. The B–F bond forms before the path's start. A rough scan in DFT found no higher saddle on the way into that adduct. In r²SCAN+rVV10 another proposed path, which wasn't followed, has a saddle 0.2 eV lower. In r²SCAN+rVV10 it is the leaving molecule's desorption (with any later settling of the surface), after the exchange, from the most strongly bound state that a separate search found, into which no path was calculated. Along the path alone it's 1.28 eV. Its own record lists a doubt.", "r²SCAN+rVV10": 1.46, "HSE06-D3(BJ)": 1.54, "rev-vdW-DF2": 1.16, "RPBE": 0.32, "ωB97M-V": 1.49}, {"member": "HBr", "note": "F* + HBr → Br* + HF. H goes to a bridging F of the same La atom. In r²SCAN+rVV10 this path's own products lie 0.2 eV above the saddle. In r²SCAN+rVV10 it is the leaving molecule's desorption (with any later settling of the surface), after the exchange, from the most strongly bound state that a separate search found, into which no path was calculated. Along the path alone it's 0.57 eV.", "r²SCAN+rVV10": 0.88, "HSE06-D3(BJ)": 0.79, "rev-vdW-DF2": 0.76, "RPBE": 0.39, "ωB97M-V": 0.8}, {"member": "SiBr(CH₃)₃", "note": "F* + SiBr(CH₃)₃ → Br* + SiF(CH₃)₃. Si goes to a bridging F of the same La atom. A rearrangement probably hides the desorption's cost, so it may be far too low. In r²SCAN+rVV10 it is the leaving molecule's desorption (with any later settling of the surface), after the exchange, from the most strongly bound state that a separate search found, into which no path was calculated. Along the path alone it's 0.70 eV. Its own record lists a doubt.", "r²SCAN+rVV10": 0.8, "HSE06-D3(BJ)": 0.87, "rev-vdW-DF2": 0.77, "RPBE": 1.52, "ωB97M-V": 0.84}, {"member": "SiBr₄", "note": "F* + SiBr₄ → Br* + SiFBr₃. Si goes to a bridging F of the same La atom.", "r²SCAN+rVV10": 0.67, "HSE06-D3(BJ)": 0.81, "rev-vdW-DF2": 0.51, "RPBE": 0.99, "ωB97M-V": 0.72}, {"member": "TiBr₄", "note": "F* + TiBr₄ → Br* + TiFBr₃. Ti goes to a bridging F of the same La atom. The Ti–F bond is already made at the path's start, and its forming may have a barrier. In r²SCAN+rVV10 this path's own products lie 0.6 eV above the saddle. Its own record lists a doubt.", "r²SCAN+rVV10": 1.35, "HSE06-D3(BJ)": 1.48, "rev-vdW-DF2": 0.99, "RPBE": 0.65, "ωB97M-V": 1.37}], "agreement": {"margin": 0.03, "all methods but RPBE": {"on_each_member's_sign": {"agree": 5, "disagree": 0}, "on_each_pair's_order": {"agree": 8, "disagree": 1, "too_close_to_tell": 1}}, "all methods": {"on_each_member's_sign": {"agree": 5, "disagree": 0}, "on_each_pair's_order": {"agree": 2, "disagree": 8}}, "HSE06-D3(BJ) against r²SCAN+rVV10": {"on_each_member's_sign": {"agree": 5, "disagree": 0}, "on_each_pair's_order": {"agree": 8, "disagree": 1, "too_close_to_tell": 1}, "mean_difference": 0.066, "mean_absolute_difference_as_percent_of_the_mean_size": 9.9, "mean_absolute_difference_in_changes_between_members_as_percent_of_their_mean_size": 24.4}, "rev-vdW-DF2 against r²SCAN+rVV10": {"on_each_member's_sign": {"agree": 5, "disagree": 0}, "on_each_pair's_order": {"agree": 9, "disagree": 0, "too_close_to_tell": 1}, "mean_difference": -0.194, "mean_absolute_difference_as_percent_of_the_mean_size": 18.8, "mean_absolute_difference_in_changes_between_members_as_percent_of_their_mean_size": 39.4}, "ωB97M-V against r²SCAN+rVV10": {"on_each_member's_sign": {"agree": 5, "disagree": 0}, "on_each_pair's_order": {"agree": 9, "disagree": 1}, "mean_difference": 0.012, "mean_absolute_difference_as_percent_of_the_mean_size": 4.3, "mean_absolute_difference_in_changes_between_members_as_percent_of_their_mean_size": 13.1}, "RPBE against r²SCAN+rVV10": {"on_each_member's_sign": {"agree": 5, "disagree": 0}, "on_each_pair's_order": {"agree": 2, "disagree": 8}, "mean_difference": -0.258, "mean_absolute_difference_as_percent_of_the_mean_size": 65.3, "mean_absolute_difference_in_changes_between_members_as_percent_of_their_mean_size": 222.5}}}, {"quantity": "the saddle's energy from the gas, in eV", "methods_and_checks": ["A model of a step in thermal atomic layer etching. Materials and reagents are varied systematically, so this pair needn't be a known or workable etch. A star marks what is bound to the surface. Each gas is the one written molecule, though some would condense or form dimers, as those of Al and Ga do strongly. Plane-wave PAW DFT on slabs in the DFT code, with no zero-point terms. A learned potential proposed the structures, r²SCAN+rVV10 converged them, and any other method is a single point on those. This sort missed our check against the temperatures at which chlorosilanes begin to exchange Cl for F on fluoride powders, which tests only an order. Over 14 cases, the path's highest point over the free reagent in r²SCAN+rVV10 put 16 of 22 like pairs (73%) in the measured order, where the mark was 75% and chance gives 50%. No other reagent or sort of surface was tested. Si(CH₃)₄, which doesn't react, lay above SiCl₄ on 5 of the 5 fluorides that have both values, where the mark was 5 of 6. No single step's measured barrier was found. RPBE has no dispersion term, so can put a state that dispersion binds, as it does a large adsorbed molecule, far too high. The methods' agreement is therefore also counted without it. A search with twice the effort and another seed led DFT to a highest saddle or a product over 0.1 eV lower in 8 of 28 repeated cases (by up to 1.19 eV), and to another sort of outcome in 3. On bare oxides alone, it found a lower one in 4 of 7. "], "members": [{"member": "BBr₃", "note": "F* + BBr₃ → Br* + BFBr₂. B goes to a bridging F that isn't bonded to that La atom. The B–F bond forms before the path's start. A rough scan in DFT found no higher saddle on the way into that adduct. In r²SCAN+rVV10 another proposed path, which wasn't followed, has a saddle 0.2 eV lower. Its own record lists a doubt.", "r²SCAN+rVV10": -0.79, "HSE06-D3(BJ)": -0.99, "rev-vdW-DF2": -0.57, "RPBE": 0.24, "ωB97M-V": -0.85}, {"member": "HBr", "note": "F* + HBr → Br* + HF. H goes to a bridging F of the same La atom. In r²SCAN+rVV10 this path's own products lie 0.2 eV above the saddle.", "r²SCAN+rVV10": -0.45, "HSE06-D3(BJ)": -0.48, "rev-vdW-DF2": -0.3, "RPBE": 0.19, "ωB97M-V": -0.37}, {"member": "SiBr(CH₃)₃", "note": "F* + SiBr(CH₃)₃ → Br* + SiF(CH₃)₃. Si goes to a bridging F of the same La atom. Its own record lists a doubt.", "r²SCAN+rVV10": 0.06, "HSE06-D3(BJ)": -0.01, "rev-vdW-DF2": 0.27, "RPBE": 1.52, "ωB97M-V": 0.03}, {"member": "SiBr₄", "note": "F* + SiBr₄ → Br* + SiFBr₃. Si goes to a bridging F of the same La atom.", "r²SCAN+rVV10": -0.36, "HSE06-D3(BJ)": -0.6, "rev-vdW-DF2": -0.11, "RPBE": 0.99, "ωB97M-V": -0.43}, {"member": "TiBr₄", "note": "No reliable value was found."}], "agreement": {"margin": 0.03, "all methods but RPBE": {"on_each_member's_sign": {"agree": 3, "disagree": 0, "too_close_to_tell": 1}, "on_each_pair's_order": {"agree": 5, "disagree": 1}}, "all methods": {"on_each_member's_sign": {"agree": 0, "disagree": 3, "too_close_to_tell": 1}, "on_each_pair's_order": {"agree": 4, "disagree": 2}}, "HSE06-D3(BJ) against r²SCAN+rVV10": {"on_each_member's_sign": {"agree": 3, "disagree": 0, "too_close_to_tell": 1}, "on_each_pair's_order": {"agree": 5, "disagree": 1}, "mean_difference": -0.135, "mean_absolute_difference_as_percent_of_the_mean_size": 32.5, "mean_absolute_difference_in_changes_between_members_as_percent_of_their_mean_size": 28.8}, "rev-vdW-DF2 against r²SCAN+rVV10": {"on_each_member's_sign": {"agree": 4, "disagree": 0}, "on_each_pair's_order": {"agree": 6, "disagree": 0}, "mean_difference": 0.208, "mean_absolute_difference_as_percent_of_the_mean_size": 50.0, "mean_absolute_difference_in_changes_between_members_as_percent_of_their_mean_size": 11.7}, "ωB97M-V against r²SCAN+rVV10": {"on_each_member's_sign": {"agree": 3, "disagree": 0, "too_close_to_tell": 1}, "on_each_pair's_order": {"agree": 5, "disagree": 1}, "mean_difference": -0.02, "mean_absolute_difference_as_percent_of_the_mean_size": 14.5, "mean_absolute_difference_in_changes_between_members_as_percent_of_their_mean_size": 18.2}, "RPBE against r²SCAN+rVV10": {"on_each_member's_sign": {"agree": 1, "disagree": 3}, "on_each_pair's_order": {"agree": 5, "disagree": 1}, "mean_difference": 1.12, "mean_absolute_difference_as_percent_of_the_mean_size": 269.9, "mean_absolute_difference_in_changes_between_members_as_percent_of_their_mean_size": 105.3}}}, {"quantity": "the adsorption energy, in eV", "methods_and_checks": ["A model of a step in thermal atomic layer etching. Materials and reagents are varied systematically, so this pair needn't be a known or workable etch. A star marks what is bound to the surface. Each gas is the one written molecule, though some would condense or form dimers, as those of Al and Ga do strongly. Plane-wave PAW DFT on slabs in the DFT code, with no zero-point terms. A learned potential proposed the structures, r²SCAN+rVV10 converged them, and any other method is a single point on those. This sort missed our check against the temperatures at which chlorosilanes begin to exchange Cl for F on fluoride powders, which tests only an order. Over 14 cases, the path's highest point over the free reagent in r²SCAN+rVV10 put 16 of 22 like pairs (73%) in the measured order, where the mark was 75% and chance gives 50%. No other reagent or sort of surface was tested. Si(CH₃)₄, which doesn't react, lay above SiCl₄ on 5 of the 5 fluorides that have both values, where the mark was 5 of 6. No single step's measured barrier was found. RPBE has no dispersion term, so can put a state that dispersion binds, as it does a large adsorbed molecule, far too high. The methods' agreement is therefore also counted without it. A search with twice the effort and another seed led DFT to a highest saddle or a product over 0.1 eV lower in 8 of 28 repeated cases (by up to 1.19 eV), and to another sort of outcome in 3. On bare oxides alone, it found a lower one in 4 of 7. "], "members": [{"member": "BBr₃", "note": "F* + BBr₃ → Br* + BFBr₂. The gas is bound as an adduct, by its B to the surface's F. Its own record lists a doubt.", "r²SCAN+rVV10": -1.45, "HSE06-D3(BJ)": -1.62, "rev-vdW-DF2": -1.17, "RPBE": -0.08, "ωB97M-V": -1.56}, {"member": "HBr", "note": "F* + HBr → Br* + HF.", "r²SCAN+rVV10": -0.52, "HSE06-D3(BJ)": -0.53, "rev-vdW-DF2": -0.42, "RPBE": 0.01, "ωB97M-V": -0.43}, {"member": "SiBr(CH₃)₃", "note": "F* + SiBr(CH₃)₃ → Br* + SiF(CH₃)₃. Its own record lists a doubt.", "r²SCAN+rVV10": -0.64, "HSE06-D3(BJ)": -0.74, "rev-vdW-DF2": -0.49, "RPBE": 0.34, "ωB97M-V": -0.66}, {"member": "SiBr₄", "note": "F* + SiBr₄ → Br* + SiFBr₃.", "r²SCAN+rVV10": -0.67, "HSE06-D3(BJ)": -0.86, "rev-vdW-DF2": -0.52, "RPBE": 0.34, "ωB97M-V": -0.71}, {"member": "TiBr₄", "note": "F* + TiBr₄ → Br* + TiFBr₃. The gas is bound as an adduct, by its Ti to the surface's F. Its own record lists a doubt.", "r²SCAN+rVV10": -1.3, "HSE06-D3(BJ)": -1.53, "rev-vdW-DF2": -0.95, "RPBE": 0.31, "ωB97M-V": -1.35}], "agreement": {"margin": 0.03, "all methods but RPBE": {"on_each_member's_sign": {"agree": 5, "disagree": 0}, "on_each_pair's_order": {"agree": 9, "disagree": 0, "too_close_to_tell": 1}}, "all methods": {"on_each_member's_sign": {"agree": 1, "disagree": 3, "too_close_to_tell": 1}, "on_each_pair's_order": {"agree": 4, "disagree": 3, "too_close_to_tell": 3}}, "HSE06-D3(BJ) against r²SCAN+rVV10": {"on_each_member's_sign": {"agree": 5, "disagree": 0}, "on_each_pair's_order": {"agree": 9, "disagree": 0, "too_close_to_tell": 1}, "mean_difference": -0.14, "mean_absolute_difference_as_percent_of_the_mean_size": 15.3, "mean_absolute_difference_in_changes_between_members_as_percent_of_their_mean_size": 21.0}, "rev-vdW-DF2 against r²SCAN+rVV10": {"on_each_member's_sign": {"agree": 5, "disagree": 0}, "on_each_pair's_order": {"agree": 9, "disagree": 0, "too_close_to_tell": 1}, "mean_difference": 0.206, "mean_absolute_difference_as_percent_of_the_mean_size": 22.5, "mean_absolute_difference_in_changes_between_members_as_percent_of_their_mean_size": 25.0}, "ωB97M-V against r²SCAN+rVV10": {"on_each_member's_sign": {"agree": 5, "disagree": 0}, "on_each_pair's_order": {"agree": 9, "disagree": 0, "too_close_to_tell": 1}, "mean_difference": -0.026, "mean_absolute_difference_as_percent_of_the_mean_size": 6.8, "mean_absolute_difference_in_changes_between_members_as_percent_of_their_mean_size": 17.1}, "RPBE against r²SCAN+rVV10": {"on_each_member's_sign": {"agree": 1, "disagree": 3, "too_close_to_tell": 1}, "on_each_pair's_order": {"agree": 4, "disagree": 3, "too_close_to_tell": 3}, "mean_difference": 1.1, "mean_absolute_difference_as_percent_of_the_mean_size": 120.1, "mean_absolute_difference_in_changes_between_members_as_percent_of_their_mean_size": 101.2}}}, {"quantity": "the reaction energy, in eV", "methods_and_checks": ["A model of a step in thermal atomic layer etching. Materials and reagents are varied systematically, so this pair needn't be a known or workable etch. A star marks what is bound to the surface. Each gas is the one written molecule, though some would condense or form dimers, as those of Al and Ga do strongly. Plane-wave PAW DFT on slabs in the DFT code, with no zero-point terms. A learned potential proposed the structures, r²SCAN+rVV10 converged them, and any other method is a single point on those. This sort missed our check against the temperatures at which chlorosilanes begin to exchange Cl for F on fluoride powders, which tests only an order. Over 14 cases, the path's highest point over the free reagent in r²SCAN+rVV10 put 16 of 22 like pairs (73%) in the measured order, where the mark was 75% and chance gives 50%. No other reagent or sort of surface was tested. Si(CH₃)₄, which doesn't react, lay above SiCl₄ on 5 of the 5 fluorides that have both values, where the mark was 5 of 6. No single step's measured barrier was found. RPBE has no dispersion term, so can put a state that dispersion binds, as it does a large adsorbed molecule, far too high. The methods' agreement is therefore also counted without it. A search with twice the effort and another seed led DFT to a highest saddle or a product over 0.1 eV lower in 8 of 28 repeated cases (by up to 1.19 eV), and to another sort of outcome in 3. On bare oxides alone, it found a lower one in 4 of 7. "], "members": [{"member": "BBr₃", "note": "F* + BBr₃ → Br* + BFBr₂. Its own record lists a doubt.", "r²SCAN+rVV10": -0.92, "HSE06-D3(BJ)": -1.03, "rev-vdW-DF2": -0.79, "RPBE": -0.58, "ωB97M-V": -1.0}, {"member": "HBr", "note": "F* + HBr → Br* + HF.", "r²SCAN+rVV10": -0.23, "HSE06-D3(BJ)": -0.43, "rev-vdW-DF2": -0.15, "RPBE": 0.04, "ωB97M-V": -0.3}, {"member": "SiBr(CH₃)₃", "note": "F* + SiBr(CH₃)₃ → Br* + SiF(CH₃)₃. Its own record lists a doubt.", "r²SCAN+rVV10": -0.65, "HSE06-D3(BJ)": -0.73, "rev-vdW-DF2": -0.54, "RPBE": -0.32, "ωB97M-V": -0.7}, {"member": "SiBr₄", "note": "F* + SiBr₄ → Br* + SiFBr₃.", "r²SCAN+rVV10": -0.78, "HSE06-D3(BJ)": -0.83, "rev-vdW-DF2": -0.63, "RPBE": -0.41, "ωB97M-V": -0.83}, {"member": "TiBr₄", "note": "F* + TiBr₄ → Br* + TiFBr₃. The surface after is in the lowest form that was found with the ligand on that atom, and not the path's own. Its own record lists a doubt.", "r²SCAN+rVV10": -0.4, "rev-vdW-DF2": -0.32, "RPBE": -0.16, "HSE06-D3(BJ)": -0.5, "ωB97M-V": -0.52}], "agreement": {"margin": 0.03, "all methods but RPBE": {"on_each_member's_sign": {"agree": 5, "disagree": 0}, "on_each_pair's_order": {"agree": 10, "disagree": 0}}, "all methods": {"on_each_member's_sign": {"agree": 4, "disagree": 1}, "on_each_pair's_order": {"agree": 10, "disagree": 0}}, "HSE06-D3(BJ) against r²SCAN+rVV10": {"on_each_member's_sign": {"agree": 5, "disagree": 0}, "on_each_pair's_order": {"agree": 10, "disagree": 0}, "mean_difference": -0.108, "mean_absolute_difference_as_percent_of_the_mean_size": 18.1, "mean_absolute_difference_in_changes_between_members_as_percent_of_their_mean_size": 18.8}, "rev-vdW-DF2 against r²SCAN+rVV10": {"on_each_member's_sign": {"agree": 5, "disagree": 0}, "on_each_pair's_order": {"agree": 10, "disagree": 0}, "mean_difference": 0.11, "mean_absolute_difference_as_percent_of_the_mean_size": 18.5, "mean_absolute_difference_in_changes_between_members_as_percent_of_their_mean_size": 10.8}, "ωB97M-V against r²SCAN+rVV10": {"on_each_member's_sign": {"agree": 5, "disagree": 0}, "on_each_pair's_order": {"agree": 10, "disagree": 0}, "mean_difference": -0.074, "mean_absolute_difference_as_percent_of_the_mean_size": 12.4, "mean_absolute_difference_in_changes_between_members_as_percent_of_their_mean_size": 9.7}, "RPBE against r²SCAN+rVV10": {"on_each_member's_sign": {"agree": 4, "disagree": 1}, "on_each_pair's_order": {"agree": 10, "disagree": 0}, "mean_difference": 0.31, "mean_absolute_difference_as_percent_of_the_mean_size": 52.0, "mean_absolute_difference_in_changes_between_members_as_percent_of_their_mean_size": 18.8}}}]}